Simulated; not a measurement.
{"formula": "In3AsS2", "space_group": "Immm", "property": "electric field gradients and quadrupole couplings", "method": {"name": "r²SCAN", "program": "dft", "known_error": "In our tests on 74 crystals, 83 quadrupole couplings of various elements lay typically 10% from the measured ones, and within 25% four times in five, though small ones can be far off."}, "notes": ["The gradients are for atoms at rest. Vzz is the tensor's principal value of largest size. A coupling is the size of eQVzz/h, for the isotope's tabulated quadrupole moment Q (Stone, IAEA, INDC(NDS)-0833, 2021). A site's number counts its element's sites in the structure's order.", "Spin–orbit coupling is left out, which can move the gradients at and beside In. In our tests it moved some heavy elements' by next to nothing, and Bi's in Bi₂Se₃ by over half."], "caution": "Some of these results are doubtful; see the notes after them.", "structure": {"cell": {"a": 3.971, "b": 5.615, "c": 12.091}, "sites": [["In", "2a", 0, 0, 0], ["In", "4i", 0, 0, 0.3354], ["As", "2d", 0.5, 0, 0.5], ["S", "4j", 0.5, 0, 0.1785]], "relaxed_in": "r²SCAN", "starting_structure": "a calculated one from the Alexandria database"}, "values": {"sites": {"In1": {"Vzz_1e21_V_per_m2": -15.1, "asymmetry": 0.18, "isotope": "115In", "quadrupole_coupling_size_MHz": 282, "highest_NQR_line_MHz": 46.9}, "In2": {"Vzz_1e21_V_per_m2": 7.08, "asymmetry": 0.12, "isotope": "115In", "quadrupole_coupling_size_MHz": 132, "highest_NQR_line_MHz": 22.0}, "As": {"Vzz_1e21_V_per_m2": 3.54, "asymmetry": 0.92, "Vzz_axis": "along b (towards a neighbouring In)", "isotope": "75As", "quadrupole_coupling_size_MHz": 26.7, "highest_NQR_line_MHz": 15.1}, "S": {"Vzz_1e21_V_per_m2": 0.58, "asymmetry": 0.98, "isotope": "33S", "quadrupole_coupling_size_MHz": 0.972, "highest_NQR_line_MHz": 0.558}}}, "ground_state": {"method": "r²SCAN", "program": "dft", "energy_above_hull_meV_per_atom": 109, "magnetic_order": "none"}, "notes_on_the_results": {"notes": ["By Löwdin's projections, As's p orbital along the axis of Vzz holds 1.20 electrons, and the two across it 1.24 each on average. These counts move charge from anions to cations, so they compare only between sites with like neighbours, and to about 0.03 electron. In our tests an imbalance of under 0.2 electron followed the gradient poorly.", "At In1, In2 and S, a coarser mesh of k-points may change the gradient by up to a quarter, or by 0.04 × 10²¹ V/m² where it is small.", "Where the asymmetry is near 1, Vzz's sign and axis say little."]}, "run_times": {"this_property": ["r²SCAN single point with electric field gradients, 2 runs (6 atoms): 9 s (1,536 k-points) and 20 s (3,000 k-points) on 16 vCPUs (AMD EPYC).", "r²SCAN single point (6 atoms, 648 k-points): 19 s on 4 vCPUs (AMD EPYC).", "Together these used 9.0 vCPU-minutes."]}}